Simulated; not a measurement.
{"formula": "NpBr4", "space_group": "P2/c", "property": "refractive index and optical absorption", "method": {"name": "r²SCAN+rVV10 by independent particles, moved to HSE06's gap, without excitons, local fields, phonons or spin–orbit coupling", "program": "dft", "known_error": "We have no test on magnets, and in our tests on 54 other crystals with direct gaps over 1.2 eV, it missed the refractive index measured below the gap by 3% on average."}, "notes": ["Spin–orbit coupling, which is left out, splits a partly filled f shell, and may change the gap and this spectrum markedly.", "The onsets share the error of HSE06's gap. We have no test on such magnets, and in our tests on four magnetic dioxides of actinides HSE06 missed the measured gap by 0.3 eV on average.", "Coordinates of k are in the reciprocal axes of the conventional cell.", "The remaining notes are on the crystal's structure and ground state.", "A partly filled 5f shell has several states in r²SCAN, and a calculation can end in one that is up to 0.1 eV per atom above the lowest, with another gap and another ranking of the magnetic orders.", "The ground state's moments on neptunium are the spins alone, without the orbital moments that spin–orbit coupling brings. The real moments on neptunium, and their order, may be quite different, or they may vanish.", "r²SCAN puts the filled 5f levels of neptunium too high and the empty ones too low, so the real gap may be much wider than r²SCAN's, as it was by 1.5 to 2 eV in our tests of three dioxides.", "r²SCAN+rVV10 can choose the wrong magnetic order, or give one to a crystal that really has none."], "caution": "Some of these results are doubtful; see the notes after them.", "values": {"refractive_index_at_long_wavelengths": 1.99, "electronic_permittivity": 3.98, "refractive_index_at_589_nm": 2.12, "refractive_index_at_589_nm_by_polarisation": {"at 16° from a": 2.01, "at 37° from c": 2.16, "along b": 2.18}, "birefringence_at_long_wavelengths": 0.118, "birefringence_at_589_nm": 0.169, "abbe_number": null, "onset_of_direct_absorption_at_1_per_μm_eV": 2.42, "onset_above_band_gap_eV": 0.11, "onset_of_direct_absorption_at_10_per_μm_eV": 3.7, "direct_absorption_at_589_nm_per_μm": 0, "efficiency_of_an_ideal_solar_cell_0.5_μm_thick_by_direct_absorption_percent": 13.5}, "structure": {"cell": {"a": 6.871, "b": 7.779, "c": 7.048, "beta": 111.43}, "sites": [["Np", "2e", 0, 0.1548, 0.25], ["Br", "4g", 0.2425, 0.1171, 0.0017], ["Br", "4g", 0.2602, 0.3802, 0.4923]], "relaxed_in": "r²SCAN+rVV10", "starting_structure": "a calculated one from the Open Quantum Materials Database"}, "ground_state": {"method": "r²SCAN+rVV10", "program": "dft", "energy_above_hull_meV_per_atom": 15, "magnetic_order": "ferromagnetic", "kind_of_order_is_decided_in_this_method": false}, "notes_on_the_results": {"notes": ["Every transition is moved up by 1.25 eV, which makes the least direct gap 2.36 eV, as in HSE06. The band gap in HSE06 is 2.31 eV, and without phonons nothing is absorbed between the two.", "The transition across r²SCAN+rVV10's least direct gap, at the zone-boundary point k = (0.5, 0.5, 0), is weak: its Kane energy 2|p|²/m is 0.02 eV, as a mean over polarisations. The first transition at that point whose mean Kane energy is 1 eV or more lies 3.04 eV higher.", "Some polarisation reaches 1 per μm at 2.38 eV, and at 2.55 eV all of them do, a spread of 0.17 eV. The first polarisation lies at 26° from c and the last at 33° from a, 75° apart.", "Up to 9 eV, the mean ε₂, smoothed by 0.1 eV, has peaks of 1.8 at 4.4 eV, 3.0 at 5.4 eV, 3.7 at 6.1 eV and 3.1 at 7.1 eV.", "The mean index rises by 0.2138 from 656 to 486 nm, for an Abbe number of 5.2, which doesn't count, since the crystal absorbs at or near those wavelengths.", "Sunlight (AM1.5G) offers 8.7 mA/cm² above the band gap of 2.31 eV, of which a film 500 nm thick on a mirror, with no reflection at its front, absorbs 7.3. With only the radiative loss of a perfect absorber with that gap, a film's efficiency would be 13.5%. That is as uncertain as the absorption near the edge.", "The shift exceeds the gap that it corrects, so the strength of the absorption near the edge is uncertain. Where that absorption is strong, the index is uncertain too, even at long wavelengths. In a magnet one shift for all transitions is crude, and those within an ion's own shell, which colour many such crystals, are missing. Local fields would lower the index and the absorption most for light polarised perpendicular to its chains. With Np, spin–orbit coupling could lower the edge by anything from almost nothing to about 1.2 eV, and no value from this spectrum is corrected for that. If p, d or f levels of Np form a band edge, spin–orbit coupling mixes them, which can brighten a weak or forbidden transition, though not one that parity forbids, and can shrink the spread between polarisations. r²SCAN+rVV10 misplaces the f levels of Np, so the transitions from or to them are unreliable.", "The remaining notes are on the crystal's structure and ground state.", "The crystal lies 15 meV per atom above another structure of this formula, one built by analogy with a form of ThBr₄, in space group I4_1/a.", "The magnetic order is undecided, since the lowest states are too close to rank with confidence.", "The gap depends on the order: in r²SCAN+rVV10 and on the same k-points, another state, with opposed spins and no net moment, has a gap that is 0.13 eV wider.", "The magnetic order is in doubt, since the runs that ranked the orders may have filled the orbitals differently."]}, "run_times": {"this_property": ["HSE06 single point with band energies, 2 runs (10 atoms, 3×3×3 k-mesh, bands at 8 k-points, spin-polarised): 5.3 to 5.5 min each on 16 vCPUs (Intel Xeon).", "PBEsol+U single point, 2 runs (10 atoms, 8 k-points, spin-polarised): 11 to 41 s each on 4 vCPUs (Intel Xeon).", "PBEsol+U search for the lowest filling of the orbitals (10 atoms, 8 k-points, spin-polarised, light settings): 3.3 min on 4 vCPUs (Intel Xeon).", "r²SCAN+rVV10 single point with independent-particle optics, 2 runs (10 atoms, 120 k-points, spin-polarised): 4.8 min (1 k-point for the optics, 42 empty bands) and 16 min (84 empty bands, k·p interpolation between the k-points) on 16 vCPUs (Intel Xeon).", "Together these used 8.6 vCPU-hours."]}}